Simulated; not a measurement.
{"formula": "Ca2TaN3", "space_group": "Cmc2_1", "property": "band gap", "method": {"name": "HSE06, without phonons or spin–orbit coupling, but for the values that name the coupling", "program": "dft", "known_error": "In our tests on 150 semiconductors to which it gave 1 to 4 eV, HSE06 missed the measured gap by 0.3 eV on average, and was up to about 1 eV too narrow in ionic ones."}, "notes": ["HSE06's band edges were sought on its k-mesh, at points where the ground state's bands lie at or near their edges, and where its own levels pointed to a narrower gap. So a place that symmetry doesn't fix is usually taken from those bands, and is only rough.", "The change that spin–orbit coupling makes to the gap is from HSE06 made self-consistent with it.", "Coordinates of k are in the reciprocal axes of the conventional cell."], "caution": "The crystal's structure or ground state is in some doubt; see the notes after the results.", "structure": {"cell": {"a": 9.737, "b": 6.186, "c": 5.676}, "sites": [["Ca", "8b", 0.1657, 0.1465, 0], ["Ta", "4a", 0, 0.3999, 0.4429], ["N", "4a", 0, 0.1096, 0.3423], ["N", "8b", 0.1422, 0.4676, 0.725]], "relaxed_in": "r²SCAN", "starting_structure": "a calculated one from the Open Quantum Materials Database"}, "values": {"band_gap_eV": 2.21, "gap_type": "indirect", "valence_top_at": "near k = (0.63, 0, 0)", "conduction_bottom_at": "zone-boundary point k = (1, 0, 0)", "least_direct_gap_eV": 2.26, "least_direct_gap_at": "zone-boundary point k = (1, 0, 0)", "band_gap_with_spin_orbit_eV": 2.21, "least_direct_gap_with_spin_orbit_eV": 2.25}, "ground_state": {"method": "r²SCAN", "program": "dft", "energy_above_hull_meV_per_atom": 49, "band_gap_eV": 1.57, "band_gap_with_spin_orbit_eV": 1.57, "magnetic_order": "none"}, "notes_on_the_results": {"notes": ["At their nearest, the two edges' k-points lie 0.24 Å⁻¹ apart.", "The remaining notes are on the crystal's structure and ground state.", "The crystal lies 49 meV per atom above another structure of this formula, one built by analogy with a form of Mg₂TaN₃, in space group Cmc2_1 too but with its atoms arranged differently."]}, "run_times": {"this_property": ["HSE06 single point with band energies, 2 runs (12 atoms): 11 s (3×3×3 k-mesh, bands at 2 k-points) and 18 s (64 k-points, bands at 1 k-point) on 16 vCPUs (AMD EPYC).", "HSE06+SOC single point with band energies (12 atoms, 3×3×3 k-mesh, bands at 2 k-points): 55 s on 16 vCPUs (AMD EPYC).", "Together these used 22 vCPU-minutes."]}}